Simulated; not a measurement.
{"formula": "NdMoBO6", "space_group": "P2_1/c", "property": "large polarons", "method": {"name": "r²SCAN, by Fröhlich's model and Feynman's solution of it, from the band masses, the Born charges and the vibrations at Γ", "program": "our DFT code", "known_error": "In our tests on six simple semiconductors and halides, the electrons' coupling lay within 20% of the value that follows from measurements in five (listed by Devreese, arXiv:cond-mat/0004497) and was half of it in CuCl (whose measured phonon we took from memory), and holes, edges of d or f bands and compounds of Pb, Bi or Po weren't tested; none of those tests used our PAW files with 4f in the core."}, "notes": ["With 4f held in the core, the band edges are those of the other electrons, and the real crystal may have a 4f level between them.", "Masses are in electron masses, at the polar phonons' energy from each band edge, and α is the Fröhlich coupling. The model leaves out short-range forces, which can trap a carrier whatever its α.", "Here k is in the reciprocal vectors of the cell that is given.", "The remaining notes are on the crystal's structure and ground state.", "Nd is calculated as trivalent, with its 4f electrons held in the core, so their moment and levels are left out. Its PAW file is pslibrary's, regenerated with an added f projector that was set by agreement with VASP.", "The gap in r²SCAN is usually too narrow, but the 4f levels that are left out, above all Pr's and Tb's, can really lie inside a wide gap, and make the real one narrower still."], "values": {"electron_frohlich_coupling": 8.08, "electron_polaron_binding_meV": null, "electron_polaron_mass_m_e": null, "hole_frohlich_coupling": 6.74, "hole_polaron_binding_meV": null, "hole_polaron_mass_m_e": null, "mean_longitudinal_polar_phonon_meV": 52}, "structure": {"cell": {"a": 10.204, "b": 4.137, "c": 11.905, "beta": 116.6}, "sites": [["Nd", "4e", 0.1958, 0.2073, 0.0292], ["Mo", "4e", 0.3541, 0.6981, 0.8167], ["B", "4e", 0.0024, 0.6654, 0.8088], ["O", "4e", 0.0016, 0.7274, 0.4137], ["O", "4e", 0.0321, 0.1609, 0.3012], ["O", "4e", 0.2627, 0.7162, 0.4108], ["O", "4e", 0.2572, 0.7128, 0.1488], ["O", "4e", 0.3369, 0.2231, 0.2999], ["O", "4e", 0.4572, 0.2263, 0.1076]], "relaxed_in": "r²SCAN", "starting_structure": "a measured one from the Crystallography Open Database"}, "ground_state": {"method": "r²SCAN", "program": "our DFT code", "energy_above_hull_meV_per_atom": 14, "magnetic_order_without_4f_moments": "none"}, "notes_on_the_results": {"notes": ["ε∞ is 3.85 and ε₀ is 13.1, and 1/ε∞ − 1/ε₀, as a mean over directions, is 0.183. The longitudinal polar modes that screen most lie between 19 and 148 meV. One mean stands for them only roughly.", "Electrons, at a point near k = (0.35, 0, −0.15): the conductivity mass is 5.0, and α uses ⟨√m⟩² = 6.4. Summed over the polar modes, α is 8.08, and with a mean phonon of 52 meV the length √(ħ/2mω) is 3.4 Å. The polaron is bound by 514 meV, and its mass is 280. With the band's anisotropy, the coupling adds to the polaron's mass, to first order, as α = 10.74 would in a round band. By direction and band, the masses run from about 2.7 to 18 or more, so one mass stands for them only roughly. The polaron's binding and mass count as no value, since so strongly coupled a carrier may well trap itself and hop, which a large polaron's model doesn't describe.", "Holes, at the zone-boundary point k = (0, 0.5, 0): the conductivity mass is 4.5, and α uses ⟨√m⟩² = 4.4, over 2 bands. Summed over the polar modes, α is 6.74, and with a mean phonon of 52 meV the length √(ħ/2mω) is 4.1 Å. The polaron is bound by 401 meV, and its mass is 73. With the band's anisotropy, the coupling adds to the polaron's mass, to first order, as α = 8.13 would in a round band. The bands' mixing, which is left out, would make the polaron heavier. By direction and band, the masses run from about 1.4 to 14 or more, so one mass stands for them only roughly. The polaron's binding and mass count as no value, since so strongly coupled a carrier may well trap itself and hop, which a large polaron's model doesn't describe.", "Each band within 0.12 eV of an edge is calculated out to 0.4 Å⁻¹ from it, and interpolated smoothly between the calculated directions. The conductivity mass is from the carriers' mean squared speed in those bands, by Boltzmann's weights. Their kT is set to two fifths of the phonons' energy, so that a parabolic band's current would be carried at that energy.", "For the coupling and the range of masses, a band is taken as a parabola in each direction, which understates α and the polaron's mass where it flattens further out. Where it doesn't reach the phonons' energy, the parabola is fitted where it comes nearest to that, and is rough. In the coupling, a split-off band counts by its Boltzmann factor at 300 K, or is left out if it's over 0.04 eV away and flat in some direction. A polaron's mass is the conductivity mass times the factor that Feynman's whole solution gives for the ellipsoid that best fits its band."]}, "run_times": {"this_property": ["Our DFT code, r²SCAN DFPT Γ-point phonons, permittivity and Born charges with their ground state (36 atoms, 24 k-points, 96-point k-mesh for the field's response in a reduced basis): 4.5 min on one H100 GPU.", "Our DFT code, r²SCAN single point with band energies, 2 runs (36 atoms, 24 k-points): 42 s (bands at 197 k-points) and 65 s (bands at 105 k-points) on 16 vCPUs (Intel Xeon).", "Our DFT code, r²SCAN single point with band energies (36 atoms, 24 k-points, bands at 1 k-point): 26 s on 4 vCPUs (Intel Xeon).", "Together these used 30 vCPU-minutes and 4.5 min of an H100."]}}